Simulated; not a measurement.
{"formula": "CoAuTe4", "space_group": "P2/m", "property": "orbital make-up of the electronic states", "method": {"name": "r²SCAN+rVV10, with Löwdin's projections of the states", "program": "our DFT code", "known_error": "In our tests on 61 crystals, our DFT code and VASP agreed within 0.05 eV on a centre and 1 point on a share nine times in ten, but another choice of orbitals often changes a share by 10 to 60% of itself, and typically moves a centre by 0.1 eV, or by 0.3 for an early metal's d and 0.7 for a metal's p."}, "notes": ["Our DFT code projects the states on free atoms' orbitals, made orthogonal by Löwdin's method, and our own script averages over energy, so counts and shares are approximate.", "A shell's centre is the mean energy of the middle 80% of its filled states, over all its element's atoms, and its marks are the means around their 10% and 90% points. Its count includes its share of the bonds, so a formally empty shell has one too.", "Energies are from the Fermi level, and states are counted down to −12 eV, or −17 for Te 5s and Te 5p. A shell may have gaps between its marks, so its centre is a mean and needn't be a level. Weight in a distant band can pull a mark far out, and the centre too.", "Densities of states are of both spins, and are converged to about 5%, except beside narrow peaks and in dips. Those at the Fermi level are averaged over about 0.1 eV, so beside a steep edge they take in its tail.", "The rest of the states lies in shells that aren't named, such as most elements' outer s, or in no orbital, as between the atoms. Most metals' empty p shells aren't projected on, so their neighbours' counts and shares take in part of that weight.", "These states are calculated without spin–orbit coupling, which would split Au 5d and Te 5p."], "caution": "The crystal's structure or ground state is in some doubt; see the notes after the results.", "values": {"filled_shells": {"Co 3d": {"electrons_per_atom": 7.9, "centre_eV": -2.0, "lower_mark_eV": -3.6, "upper_mark_eV": -1.1}, "Au 5d": {"electrons_per_atom": 9.5, "centre_eV": -5.23, "lower_mark_eV": -6.4, "upper_mark_eV": -3.5}, "Te 5s": {"electrons_per_atom": 1.9, "centre_eV": -11.8, "lower_mark_eV": -13.3, "upper_mark_eV": -7.0}, "Te 5p": {"electrons_per_atom": 4.2, "centre_eV": -3.57, "lower_mark_eV": -6.5, "upper_mark_eV": -1.1}}, "states_at_the_fermi_level_per_eV_per_atom": 0.25, "mean_states_per_eV_per_atom_in_ranges_from_the_fermi_level": {"−1.5 to 0 eV": 0.62, "−0.3 to 0 eV": 0.19, "0 to 0.3 eV": 0.41, "0 to 1.5 eV": 0.57}, "shares_at_the_fermi_level_percent": {"Te 5p": 60, "Co 3d": 26, "Au 5d": 6, "Te 5s": 4, "the rest": 5}, "states_at_the_fermi_level_per_eV_per_atom_of_its_element": {"Co 3d": 0.38, "Au 5d": 0.089, "Te 5s": 0.013, "Te 5p": 0.23}}, "structure": {"cell": {"a": 5.26, "b": 3.948, "c": 7.31, "beta": 89.02}, "sites": [["Co", "1a", 0, 0, 0], ["Au", "1f", 0, 0.5, 0.5], ["Te", "2m", 0.2282, 0, 0.6883], ["Te", "2n", 0.2747, 0.5, 0.1158]], "relaxed_in": "r²SCAN+rVV10", "starting_structure": "a calculated one, made by putting other elements into a structure from the Materials Project or the Crystallography Open Database and relaxing it with the learned potential PET-OMat"}, "ground_state": {"method": "r²SCAN+rVV10", "program": "our DFT code", "energy_above_hull_meV_per_atom": 6, "magnetic_order": "ferromagnetic"}, "notes_on_the_results": {"notes": ["Within 1.5 eV of the Fermi level the density of states, per eV and atom and averaged over about 0.1 eV, is highest (1.56) at the lower end of that range. Within 1.5 eV of the Fermi level it is lowest (0.19) at −0.25 eV.", "The remaining notes are on the crystal's structure and ground state.", "DFT often gives a metal weak moments that the real one lacks, so this one's may not be real."]}, "run_times": {"this_property": ["Our DFT code, r²SCAN+rVV10 single point with density of states, 2 runs (6 atoms, 1,989-point k-mesh for the density of states, spin-polarised): 65 s (315 k-points) and 2.1 min (1,120 k-points) on 16 vCPUs (AMD EPYC)."]}}